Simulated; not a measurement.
{"formula": "C6H4Ag2N8", "space_group": "Pna2_1", "property": "point defect", "of": {"defect": "Si on N's site", "site": ["N", "4a", 0.1491, 0.2803, 0.4725]}, "method": {"name": "HSE06 supercell at one k-point, with the atoms held where r²SCAN+rVV10 left them after a search in PBEsol, and corrected for its size", "program": "VASP 6.6.1, with our DFT code for the band gap and the permittivities, and pydefect 0.10.1 for the correction"}, "notes": ["Only the nearest neighbours are listed, so longer bonds may be left out.", "The remaining notes are on the crystal's structure and ground state.", "r²SCAN makes azides too stable beside N₂. So an azide can seem stable though the real one would release energy by giving off N₂.", "The gap in r²SCAN+rVV10 is typically 20 to 30% too narrow, by our tests."], "caution": "Some of these results are doubtful; see the notes after them.", "structure": {"cell": {"a": 12.65, "b": 3.493, "c": 19.871}, "sites": [["Ag", "4a", 0.1447, 0.1579, 0], ["Ag", "4a", 0.15, 0.7929, 0.3896], ["C", "4a", 0.1386, 0.6438, 0.6753], ["C", "4a", 0.1427, 0.3927, 0.7907], ["C", "4a", 0.1543, 0.9729, 0.1542], ["C", "4a", 0.1883, 0.7113, 0.6145], ["C", "4a", 0.1969, 0.9052, 0.2173], ["C", "4a", 0.1964, 0.4846, 0.7281], ["N", "4a", 0.0079, 0.6694, 0.0359], ["N", "4a", 0.0194, 0.2742, 0.8595], ["N", "4a", 0.0374, 0.3787, 0.7966], ["N", "4a", 0.0693, 0.305, 0.5036], ["N", "4a", 0.1101, 0.2265, 0.8917], ["N", "4a", 0.1491, 0.2803, 0.4725], ["N", "4a", 0.1889, 0.2986, 0.8491], ["N", "4a", 0.2103, 0.1219, 0.1032], ["H", "4a", 0.0558, 0.7122, 0.6817], ["H", "4a", 0.0734, 0.8957, 0.1426], ["H", "4a", 0.1461, 0.8384, 0.573], ["H", "4a", 0.1472, 0.7795, 0.2559]], "relaxed_in": "r²SCAN+rVV10", "starting_structure": "a measured one from the Crystallography Open Database"}, "values": {"host_band_gap_eV": 2.84, "stable_charges": [1, 0, -1], "transition_levels": [{"charges": "+1/0", "above_valence_band_eV": 0.88, "below_conduction_band_eV": 1.97}, {"charges": "0/-1", "above_valence_band_eV": 2.26, "below_conduction_band_eV": 0.59}]}, "ground_state": {"method": "r²SCAN+rVV10", "program": "our DFT code", "energy_above_hull_meV_per_atom": 359, "magnetic_order": "none"}, "notes_on_the_results": {"notes": ["Charges from +1 to −1 were calculated, in a supercell of 240 atoms whose images lie 10.5 Å apart. There, at one mean-value k-point, away from Γ, VASP relaxed ten defect structures with PBEsol, and then, with r²SCAN+rVV10, the best at each charge that the defect held. A relaxation stops, often at its first step in the second functional, once it is predicted to gain under 4 meV more in the first or 8 meV in the second, and that gain is counted. One that runs out of steps may have up to 50 meV left. The size correction (after Kumagai and Oba) uses a static permittivity taken as 4.9 to 6.0 by axis. In our DFT code's perturbation theory with r²SCAN a polar vibration is too near zero in frequency to fix the permittivity, and that vibration is taken as real and very soft. Of three sites it is on the one that is lowest at a charge of −1, by 0.76 and 1.01 eV in PBEsol. Its other charges were started only there, and on another site its levels may differ. Of the eight sites that N has, only three were calculated.", "VASP then ran HSE06 on three of the defect's structures and on the perfect cell, with the atoms held. Those are the states that were stable in r²SCAN or might become so, and the hybrid hasn't tested any other charge. The valence-band top is the perfect cell's highest level, moved by r²SCAN's step from its k-point to the true top, and the gap of 2.8 eV is HSE06's by our DFT code.", "As the Fermi level rises through the gap, the defect's charge goes from +1 to 0, then −1. (+1/0) lies 0.88 eV above the valence-band top and 1.97 eV below the conduction-band bottom. (0/−1) lies 2.26 eV above the valence-band top and 0.59 eV below the conduction-band bottom.", "Counting from the valence-band top, the study from r²SCAN+rVV10's energies, in the same gap, has (+1/0) at 0.94 eV; (0/−1) at 2.11 eV.", "At a charge of −1, it has 1 N at 1.70 Å, where N had 1 N at 1.19 Å, and lies 0.6 Å off the site. At a charge of 0, with one unpaired electron and 59% of the atoms' spin on one N and one Si, it has 1 N at 1.72 Å, where N had 1 N at 1.19 Å, and lies 0.8 Å off the site. At a charge of +1, it has 1 N at 1.79 Å, where N had 1 N at 1.19 Å, and lies 0.9 Å off the site.", "At a charge of +1, HSE06 leaves a force of 1.3 eV/Å, net of any in the perfect cell, on an atom, so that state might gain up to some tenths of an eV by relaxing.", "Not every starting structure settled in the search for a distortion that traps a hole at a charge of −1, so a lower state at a charge of 0 may have been missed.", "HSE06 often makes so wide a gap too narrow, by a few tenths of an eV or, in the widest, by over 2 eV, so levels may lie further from one edge or both than is given, and one just inside the true gap may be missed.", "The remaining notes are on the crystal's structure and ground state.", "Its volume ends 5% smaller than in the measured structure from which it began."], "on_the_method": {"known_error": "Only two deep acceptors' levels were checked, which were 0.06 and 0.13 eV deeper than measured."}}, "run_times": {"this_property": ["Our DFT code, r²SCAN single point, 2 runs (80 atoms): 19 s (12 k-points) and 85 s (54 k-points) on 16 vCPUs (Intel Xeon).", "Our DFT code, r²SCAN single point with band energies, 3 runs (80 atoms): from 30 s (12 k-points, bands at 8 k-points) to 48 s (24 k-points, bands at 4 k-points) on 16 vCPUs (Intel Xeon), summing to 2.0 min.", "Our DFT code, HSE06 single point with band energies (80 atoms, 10 k-points, bands at 2 k-points): 6.5 min on 32 vCPUs (Intel Xeon).", "Our DFT code, r²SCAN DFPT Γ-point phonons, permittivity and Born charges with their ground state (80 atoms, 20 k-points, further k-points of its own for the field's response): 26 min on 16 vCPUs (Intel Xeon).", "pydefect, finite-size charge corrections, 28 runs: 3 to 14 s each on 4 vCPUs, summing to 2.8 min.", "Its runs, timed or not, include those on the perfect crystal, and the semilocal search for the defect's structures."]}}